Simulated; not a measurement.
{"formula": "Sr6Al7O16F", "space_group": "I-42d", "property": "point defect", "of": {"defect": "Mg on Al's site", "site": ["Al", "8d", 0.3731, 0.25, 0.125]}, "method": {"name": "r²SCAN supercell at one k-point, searched from several starting structures in PBEsol, corrected for its size, and set against HSE06's band edges", "program": "VASP 6.6.1, with our DFT code for the band edges and the permittivity, and pydefect 0.10.1 for the correction", "known_error": "Twenty-four acceptors' levels were 0.26 eV from measured ones on average, and mostly too deep; formation energies were 0.5 eV off for Schottky and Frenkel pairs, nearly all in halides, and a like calculation of neutral oxygen vacancies was 0.8 eV off."}, "notes": ["Only the nearest neighbours are listed, so longer bonds may be left out.", "The remaining notes are on the crystal's structure and ground state.", "The gap in r²SCAN is typically 20 to 30% too narrow, by our tests."], "caution": "Some of these results are doubtful; see the notes after them.", "structure": {"cell": {"a": 12.376, "c": 12.187}, "sites": [["Sr", "8c", 0, 0, 0.2993], ["Sr", "8d", 0.1057, 0.25, 0.125], ["Sr", "8d", 0.6403, 0.25, 0.125], ["Al", "4a", 0, 0, 0], ["Al", "8d", 0.3731, 0.25, 0.125], ["Al", "16e", 0.0163, 0.7301, 0.392], ["O", "16e", 0.0378, 0.2021, 0.7262], ["O", "16e", 0.048, 0.6021, 0.3373], ["O", "16e", 0.0669, 0.1907, 0.3119], ["O", "16e", 0.1474, 0.7153, 0.8309], ["F", "4b", 0, 0, 0.5]], "relaxed_in": "r²SCAN", "starting_structure": "a guess, made by putting other elements into another crystal's structure, and relaxing or resizing it with learned potentials"}, "values": {"stable_charges": null, "transition_levels": null, "formation_energy_with_fermi_level_at_valence_band_top_eV": null, "formation_energy_with_fermi_level_in_mid_gap_eV": null}, "ground_state": {"method": "r²SCAN", "program": "our DFT code", "energy_above_hull_meV_per_atom": 1, "magnetic_order": "none"}, "notes_on_the_results": {"notes": ["Charges from +3 to −1 were calculated, in a supercell of 60 atoms whose images lie 10.7 Å apart. There, at one mean-value k-point, away from Γ, VASP relaxed 17 defect structures with PBEsol, and then, with r²SCAN, the best at each charge that the defect held. A relaxation stops, often at its first step in the second functional, once it is predicted to gain under 4 meV more in the first or 8 meV in the second, and that gain is counted. One that runs out of steps may have up to 50 meV left. The size correction (after Kumagai and Oba) uses a static permittivity of 9.0 to 9.4 by axis. Of three sites it is on the one that is lowest at a charge of −1, by 0.14 and 0.40 eV in PBEsol. Its other charges were started only there, and on another site its levels may differ.", "The band edges are HSE06's, by our DFT code, 5.3 eV apart. Aligned by the mean electrostatic potential, HSE06's valence-band top lies 0.79 eV below r²SCAN's, and its conduction-band bottom 0.30 eV above r²SCAN's, whose gap is 4.17 eV with the supercell's settings. Unless it is said below, a deep level stays put while those edges move, so its depth changes by that edge's shift.", "The defect's levels aren't settled, since at a charge of +3 and +1 the whole cell rearranged. Started from the same rearrangement, the perfect supercell gains nothing that matters in PBEsol, so the rearrangement is the defect's own, and reaches too far for this cell.", "The study goes on without counting those runs of the defect, so none of the numbers below is settled. That leaves no calculated state at a charge of +3, though one there may be stable. It may lie far lower, so any formation energy below may be far too high, and any charge beyond those that were calculated is a guess. As the Fermi level rises through the gap, the defect's charge goes from 0 to −1. (0/−1) lies 1.76 eV above the valence-band top and 3.50 eV below the conduction-band bottom: its hole traps itself on a single O (one with 1 Al, 1 Mg and 2 Sr neighbours). That comes from the closed shell's own orbital, counted from the band edge, which avoids the self-interaction that spreads such a carrier. This level moves with that edge, so HSE06's shift is no part of its depth.", "At a charge of −1, it has 4 O at 1.90 Å, where Al had 4 O at 1.76 Å. At a charge of 0 the defect has the trapped hole. 77% of its orbital is on one O, with 11% on one F nearby. The O's bond to Al, of 1.74 Å, lengthens by 0.06 Å, its bond to Mg, of 1.90 Å, lengthens by 0.07 Å, and its 2 bonds to Sr, of 2.43 to 2.53 Å, lengthen by between 0.12 and 0.34 Å. The O moves 0.20 Å relative to those neighbours. Farther out, one F at 3.43 Å moves most, by 0.98 Å inwards.", "Formation energy, not settled: 0.86 eV with the Fermi level in mid-gap (1.73 eV at the valence-band top and −1.77 eV at the conduction-band bottom), under the conditions of growth that favour the defect most, with chemical potentials, counted from the elements at 0 K, of −4.85 eV for Mg and −7.00 eV for Al, in equilibrium with O₂ gas at 1000 K and 1 bar, solid Sr₃Al₄O₉ (structure by analogy), solid Sr₂Al₃O₆F (structure by analogy), solid Sr₃AlO₄F from the Materials Project and solid MgO from the Materials Project. Where the energy is below zero, the defect would form until it had moved the Fermi level.", "At a charge of 0 the defect can capture an electron from the conduction-band bottom, which frees 3.50 eV. Its luminescence isn't settled, since its levels aren't, so these numbers are only for information. The atoms then move, by 7.4 amu^½ Å in mass-weighted distance, and give 1.75 eV to phonons, so the emission peaks at 1.75 eV. Of that relaxation, 0.48 eV is the correction for the cell's size, mostly for the ions' polarisation beyond it. The motion and its forces are only those within the cell. By the forces that set off that motion, the phonons' mean energy is 51 meV, and so the Huang–Rhys factor is 34. That makes the band 0.70 eV wide at half its height in the cold, and 0.81 eV at 300 K. The two states' parabolas cross 0.44 eV up, which is the classical barrier to capture without light. Any error in HSE06's gap passes into these energies.", "At a charge of +3 and +1 at least one starting structure didn't settle, or rearranged the whole cell, and is left out.", "These further numbers aren't settled. A state at a charge of +1 isn't counted, since the whole cell rearranged. If it is counted, then by r²SCAN's own states, at +1, 0 and −1, without the trapped one, (+1/−1) lies 1.38 eV above the valence-band top."]}, "run_times": {"this_property": ["Our DFT code, r²SCAN single point (60 atoms, 16 k-points): 46 s on 4 vCPUs (Intel Xeon).", "Our DFT code, HSE06 single point (60 atoms, 2×2×2 k-mesh): 3.4 min on 32 vCPUs (Intel Xeon).", "Our DFT code, r²SCAN single point with band energies (60 atoms, 3×3×3 k-mesh, bands at 4 k-points): 20 s on 16 vCPUs (Intel Xeon).", "Our DFT code, r²SCAN DFPT Γ-point phonons, permittivity and Born charges with their ground state (60 atoms, 16 k-points, further k-points of its own for the field's response): 4.0 min on 16 vCPUs (Intel Xeon).", "pydefect, finite-size charge corrections, 24 runs: 1 to 4 s each on 4 vCPUs, summing to 70 s.", "Its runs, timed or not, include those on the perfect crystal, and any on an element, but not those behind its hull of competing phases."]}}